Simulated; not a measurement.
{"formula": "Zr5Zn4Ga", "space_group": "P4/mmm", "property": "Bader charges", "method": {"name": "r²SCAN, with Bader's analysis of the density", "program": "our DFT code", "known_error": "In our tests on over 100 crystals, our DFT code's and VASP's mean charges of an element differed by 0.01 e in the median, and by about 0.3 e at most, in perchlorates, where our DFT code's match a calculation with all the electrons."}, "notes": ["Sites are numbered by element in the order of the structure's list, and are given only where an element's atoms differ by 0.05 e or more.", "A Bader charge is not an oxidation state: in a salt it's usually smaller, and in an alloy it also counts how the atoms share the space.", "Our own script averages the atoms' charges, and gives any maximum of the density on a bond between two like atoms of a non-metal or metalloid to those atoms.", "Electrons between the atoms, as in an electride, count as an atom's unless the density has a maximum there."], "values": {"mean_charges_e": {"Zr": 1.08, "Zn": -1.07, "Ga": -1.14}, "charges_of_unlike_sites_e": {"Zr1": 1.1, "Zr2": 1.11, "Zr3": 1.05}, "mean_basin_volumes_Å3": {"Zr": 16.9, "Zn": 19.6, "Ga": 21.7}}, "structure": {"cell": {"a": 3.293, "c": 17.006}, "sites": [["Zr", "1a", 0, 0, 0], ["Zr", "2g", 0, 0, 0.1975], ["Zr", "2g", 0, 0, 0.3967], ["Zn", "2h", 0.5, 0.5, 0.0985], ["Zn", "2h", 0.5, 0.5, 0.2943], ["Ga", "1d", 0.5, 0.5, 0.5]], "relaxed_in": "r²SCAN", "starting_structure": "a calculated one from the Alexandria database"}, "ground_state": {"method": "r²SCAN", "program": "our DFT code", "energy_above_hull_meV_per_atom": 52, "magnetic_order": "none"}, "run_times": {"this_property": ["Our DFT code, r²SCAN single point with Bader charges (10 atoms, 484 k-points): 24 s on 4 vCPUs (AMD EPYC)."]}}